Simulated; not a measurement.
{"film": "amorphous In–Ga–Zn oxide (In:Ga:Zn = 1:3:6)", "defect": "one added H", "method": "Plane-wave PAW DFT in VASP 6.6.1, with the potentials In_d, Ga_d_GW, Zn, O and H, at 450 eV, in a periodic amorphous cell of about 72 metal atoms, made self-consistent at the one k-point (¼, ¼, ¼). Each run begins with a rough one in PBEsol, which in a charged cell gives a BRMIX warning, as it starts from neutral atoms. Every run is a single point at a structure that r²SCAN relaxed in our DFT code, in a cell that a learned potential had quenched. A defect's structure is a minimum from a search about one site. It needn't be the lowest there, nor its charge the stable one. The cell has one defect for about 100 O, and a uniform background cancels any charge. Its O are matched to the perfect film's by the least movement, which also names any vacant site, and a distance from the defect is from the nearest of that site and its H. r²SCAN and LAK are meta-GGAs, and HSE06 is a screened hybrid. A quadrupole coupling, as NMR sees it, is C_Q = eQV_zz/h, where V_zz is the largest principal value in size of the electric field gradient at the nucleus, with the atoms at rest and no spin. η is that tensor's asymmetry, from 0 to 1, and near 1 the sign of C_Q means little. Q is 2.85783 for ²H, −25.58 for ¹⁷O, 772 for ¹¹⁵In, 107 for ⁷¹Ga and 122 for ⁶⁷Zn, in mb (Pyykkö, Mol. Phys. 116, 1328, 2018), the last good to 8%. The cores are frozen, so their polarisation is left out. The atoms described are any H, any hydroxyl's O, the nearest metal to any H on metal and, where electrons are trapped, the nearby metal or pair of metals whose spheres gain most s electrons in r²SCAN. Beside an H, those must also match the metals that hold the electrons in our DFT code. If that leaves no O or no metal, the most changed one is added, which is that within 4 Å whose 1s level the defect moves most, up or down. In, Ga and Zn count as bonded to O within 2.65, 2.35 and 2.5 Å, and to H within 2.45, 2.2 and 2.25, and H to O within 1.3.", "film's_making": "The film is modelled by 8 cubic, periodic and stoichiometric cells of 154 atoms, with no surface and no hydrogen of their own. A learned potential cooled each from a melt, at 10 K/ps from 1,900 to 700 K, at no pressure. r²SCAN relaxed the cells to zero pressure, though a cube keeps a shear stress of about 1 GPa, and aged them: it put a vacancy (neutral, and +2) or a proton at each O, or a hydride beside each metal atom, relaxed, undid that and relaxed again, and kept any form that was over 0.04 eV lower with no O–O or metal–metal bond. A wider search can still find lower ones. A sputtered or ALD film isn't made so, and its structure may differ.", "known_errors": "Against PySCF's r²SCAN with all electrons in 11 small molecules, the gradients at In, Ga and Zn were on average 10 to 12% too small with the usual potentials, and 2 to 4% with semicore ones, which free the next s and p shells. With either they were about 4% too small at O, and 3% too large at H. In four cells of amorphous InGaZnO₄, semicore potentials raised In's by 10%, Ga's by 9% and Zn's by 4%. No value here is corrected for that. In five defects' cells with the usual potentials, a cutoff of 600 eV or four k-points moved an element's in r²SCAN by under 1% on average. No larger cell was tried, and no second code has repeated a film.", "lab_check": "Against seven measured couplings of Zn, Ga and O in crystalline oxides and hydroxides, r²SCAN's median miss was 20%, which misses our bar of 15%, LAK's 20% and HSE06's 18%. r²SCAN's were 20 to 26% too small at three Ga, 43% at the one Zn, and up to 17% too large at three O. With semicore potentials, which we tried afterwards, its median miss was 18%. We found none at In or H, or in a film.", "series": "Quadrupole couplings: added H atoms in amorphous In–Ga–Zn oxide (In:Ga:Zn = 1:3:6)", "cell": {"name": "cell 2, site 80", "atoms_with_no_defect": "In7 Ga21 Zn42 O84", "side_Å": 12.38, "film's_density_g/cm³": 5.44}, "charge": "−1", "hydrogen_is": "H on metal", "atoms_within_4_Å_of_the_defect_or_described_below,_by_their_numbers_in_this_cell,_xyz_in_Å": "H 154: 0.00 0.00 0.00; Ga 25: -0.14 -1.47 0.72; Zn 45: -1.73 0.76 0.35; O 150: -1.98 -1.09 0.84; O 149: -0.44 2.39 0.49; O 114: 1.63 -1.90 -0.28; Ga 7: 1.97 -0.55 -1.50; O 80: 0.42 -0.48 -2.50; O 122: 0.82 -1.26 2.39; O 120: 2.67 0.93 -0.67; O 70: -2.41 1.29 -1.50; Zn 62: -0.78 2.73 -1.44; O 81: 1.52 1.42 2.43; O 112: -0.25 -3.36 0.57; Zn 31: 2.54 -1.85 1.51; Ga 17: 1.26 2.95 1.39; In 2: -2.21 -0.26 -2.91; O 89: 0.70 2.58 -2.67; O 113: -2.93 1.69 1.70; Ga 9: 0.91 0.26 3.77; Zn 66: 2.49 2.58 -1.72", "about_this_form": ["This form came from a search for H on metal, which usually isn't the lowest at this charge: in r²SCAN a hydroxyl beside a metal–metal bond is often lower."], "nuclei": [{"nucleus": "²H of atom 154", "is": "an H on metal", "neighbours_(and_how_many_O_each_metal_has)": "Ga at 1.64 Å (4 O), Zn at 1.92 Å (4 O); nearest O at 2.42 and 2.48 Å", "C_Q_MHz": {"r²SCAN": 0.048, "LAK": 0.051, "HSE06": 0.049}, "η": {"r²SCAN": 0.73, "LAK": 0.73, "HSE06": 0.74}}, {"nucleus": "¹⁷O of atom 150", "is": "the most changed O within 4 Å", "neighbours_(and_how_many_O_each_metal_has)": "Zn at 1.88 Å (5 O), Ga at 1.89 Å (4 O), Zn at 1.92 Å (4 O)", "from_the_defect_Å": 2.42, "in_the_perfect_film": "Ga at 1.80 Å (4 O), Zn at 1.89 Å (4 O), Zn at 1.99 Å (5 O)", "moved_from_there_Å": 0.28, "in_the_perfect_film_in_r²SCAN": {"C_Q_MHz": 5.57, "η": 0.3}, "C_Q_MHz": {"r²SCAN": 3.63, "LAK": 3.25, "HSE06": 3.84}, "η": {"r²SCAN": 0.07, "LAK": 0.07, "HSE06": 0.09}}, {"nucleus": "⁷¹Ga of atom 25", "is": "the nearest metal to an H on metal", "neighbours": "O at 1.89, 1.90, 1.94 and 2.08 Å; H at 1.64 Å; nearest metal Zn at 2.76 Å", "from_the_defect_Å": 1.64, "in_the_perfect_film": "O at 1.80, 1.84, 1.88 and 1.89 Å; nearest metal Zn at 2.76 Å", "moved_from_there_Å": 0.31, "in_the_perfect_film_in_r²SCAN": {"C_Q_MHz": 22.7, "η": 0.66}, "C_Q_MHz": {"r²SCAN": 23.5, "LAK": 23.5, "HSE06": 24.3}, "η": {"r²SCAN": 0.63, "LAK": 0.65, "HSE06": 0.63}}], "other_atoms_within_4_Å": {"columns": "the atom (and its neighbours), its distance from the defect in Å, C_Q in MHz in the perfect film in r²SCAN, the same here in r²SCAN, LAK and HSE06, and η here in r²SCAN", "rows": ["Zn 45 (4 O and 1 H, was 4 O) 1.92 18.1 -18.0 -18.2 -18.8 0.57", "O 149 (InGaZn2) 2.48 2.68 3.43 3.33 3.55 0.60", "O 114 (Ga2Zn2) 2.52 -2.50 -2.36 -2.29 -2.51 0.64", "Ga 7 (4 O) 2.53 14.6 12.6 12.6 13.0 0.85", "O 80 (GaZn2, was InGaZn2) 2.58 2.85 3.55 3.37 3.67 0.34", "O 122 (Ga2Zn2) 2.83 2.87 2.60 2.54 2.64 0.91", "O 120 (InGaZn) 2.90 4.06 4.36 4.06 4.56 0.56", "O 70 (InZn3) 3.11 3.30 3.43 3.22 3.60 0.70", "Zn 62 (5 O) 3.19 -14.8 -15.5 -15.8 -16.0 0.68", "O 81 (Ga3) 3.19 5.20 5.23 4.95 5.42 0.71", "O 112 (Ga2Zn) 3.42 5.11 5.16 4.83 5.37 0.81", "Zn 31 (4 O) 3.49 27.9 24.0 24.5 24.4 0.30", "Ga 17 (5 O) 3.49 -13.2 -12.6 -12.6 -13.0 0.94", "In 2 (4 O, was 5 O) 3.66 243 245 241 258 0.72", "O 89 (Zn4) 3.78 0.72 0.69 0.71 0.68 0.71", "O 113 (InGaZn2) 3.79 -2.24 -2.44 -2.31 -2.57 0.93", "Ga 9 (5 O) 3.89 -19.3 -18.0 -18.1 -18.7 0.72", "Zn 66 (4 O) 3.98 -14.7 13.8 14.0 14.1 0.92"]}, "run_times": ["r²SCAN ground state, with core levels and field gradients, in VASP, 2 runs (154 to 155 atoms): 357 to 405 s each on 16 vCPUs (Intel Xeon).", "LAK ground state, with core levels and field gradients, in VASP (155 atoms): 537 s on 16 vCPUs (Intel Xeon).", "HSE06 ground state, with core levels and field gradients, in VASP (155 atoms): 2,986 s on 16 vCPUs (AMD EPYC)."]}